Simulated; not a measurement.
{"formula": "Ba2Mg5Zn5", "space_group": "Pmmm", "property": "orbital make-up of the electronic states", "method": {"name": "r²SCAN, with Löwdin's projections of the states", "program": "our DFT code", "known_error": "In our tests on 61 crystals, our DFT code and VASP agreed within 0.05 eV on a centre and 1 point on a share nine times in ten, but another choice of orbitals often changes a share by 10 to 60% of itself, and typically moves a centre by 0.1 eV, or by 0.3 for an early metal's d and 0.7 for a metal's p."}, "notes": ["Our DFT code projects the states on free atoms' orbitals, made orthogonal by Löwdin's method, and our own script averages over energy, so counts and shares are approximate.", "A shell's centre is the mean energy of the middle 80% of its filled states, over all its element's atoms, and its marks are the means around their 10% and 90% points. Its count includes its share of the bonds, so a formally empty shell has one too.", "In our tests against measurement (in arXiv:1505.05245 and arXiv:2007.11150), r²SCAN put the d states of Zn and Cd 1.6 to 3.2 eV too high.", "Energies are from the Fermi level, and states are counted down to −17 eV. A shell may have gaps between its marks, so its centre is a mean and needn't be a level. Weight in a distant band can pull a mark far out, and the centre too.", "Densities of states are of both spins, and are converged to about 5%, except beside narrow peaks and in dips. Those at the Fermi level are averaged over about 0.1 eV, so beside a steep edge they take in its tail.", "The empty d shell of Ba is projected on for the shares, and not for the counts.", "The d shell of Ba is wide enough to take in part of the neighbours' states, so its weight at the Fermi level can be too high.", "These states are calculated without spin–orbit coupling, which would split Ba 5p."], "caution": "Some of these results are doubtful; see the notes after them.", "structure": {"cell": {"a": 4.47, "b": 6.329, "c": 10.214}, "sites": [["Ba", "1a", 0, 0, 0], ["Ba", "1g", 0, 0.5, 0.5], ["Mg", "1d", 0.5, 0, 0.5], ["Mg", "4v", 0.5, 0.2557, 0.2403], ["Zn", "1f", 0.5, 0.5, 0], ["Zn", "2q", 0, 0, 0.3349], ["Zn", "2r", 0, 0.5, 0.1383]], "relaxed_in": "r²SCAN", "starting_structure": "a calculated one from the Alexandria database"}, "values": {"filled_shells": {"Ba 5p": {"electrons_per_atom": 6.0, "centre_eV": -13.7, "lower_mark_eV": -13.8, "upper_mark_eV": -13.6}, "Zn 3d": {"electrons_per_atom": 10.0, "centre_eV": -7.39, "lower_mark_eV": -7.7, "upper_mark_eV": -7.1}}, "states_at_the_fermi_level_per_eV_per_atom": 0.55, "mean_states_per_eV_per_atom_in_ranges_from_the_fermi_level": {"−1.5 to 0 eV": 0.46, "−0.3 to 0 eV": 0.57, "0 to 0.3 eV": 0.49, "0 to 1.5 eV": 0.44}, "shares_at_the_fermi_level_percent": {"Ba 5d": 38, "the rest": 62}, "states_at_the_fermi_level_per_eV_per_atom_of_its_element": {"Ba 5d": 1.25, "Zn 3d": 0.006}}, "ground_state": {"method": "r²SCAN", "program": "our DFT code", "energy_above_hull_meV_per_atom": 24, "magnetic_order": "none"}, "notes_on_the_results": {"notes": ["Within 1.5 eV of the Fermi level the density of states, per eV and atom and averaged over about 0.1 eV, is highest (0.62) at −0.30 eV. Within 1.5 eV of the Fermi level it is lowest (0.36) at −0.85 eV.", "The rest of the states lies in shells that aren't named, such as most elements' outer s, or in no orbital, as between the atoms. At the Fermi level it is so large that the named shells are a poor description. Most metals' empty p shells aren't projected on, so their neighbours' counts and shares take in part of that weight."]}, "run_times": {"this_property": ["Our DFT code, r²SCAN single point with density of states, 2 runs (12 atoms, 192 k-points, 1,155-point k-mesh for the density of states): 31 to 38 s each on 16 vCPUs (AMD EPYC).", "Of these, the runs added for the analysis of the shells (methods run: r²SCAN) used 8.3 vCPU-minutes.", "Of these, the runs added for the analysis of the Fermi level (methods run: r²SCAN) used 10 vCPU-minutes.", "A calculation may also rest on runs that weren't added for it."]}}